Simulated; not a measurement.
{"formula": "IrSbAs", "space_group": "P2_1/c", "property": "point defect", "of": {"defect": "Te on As's site"}, "method": {"name": "DD-RSH-CAM supercell at one k-point, with the atoms held where r²SCAN left them after a search in PBEsol, and corrected for its size", "program": "Our DFT code for the hybrid's energies, with VASP 6.6.1 for the search and the defect's orbitals, our DFT code for the band gap and the permittivities, and pydefect 0.10.1 for the correction", "known_error": "Seventeen donors' levels were 0.19 eV from measured ones on average, but the six deeper than 0.1 eV were 0.4 off and the worst 1.7. Those checks against measurement, and any on this hybrid's levels in the notes, took its energies from VASP, and weren't repeated with our DFT code's, which are used here."}, "notes": ["Charges from +1 to −1 were calculated, in a supercell of 48 atoms whose images lie 9.5 Å apart. There, at one mean-value k-point, away from Γ, VASP relaxed eleven defect structures with PBEsol, and then, with r²SCAN, the best at each charge that the defect held. A relaxation stops, often at its first step in the second functional, once it is predicted to gain under 4 meV more in the first or 8 meV in the second, and that gain is counted. One that runs out of steps may have up to 50 meV left. The size correction (after Kumagai and Oba) uses a static permittivity of 26 to 28 by axis.", "Only the nearest neighbours are listed, so longer bonds may be left out."], "caution": "Some of these results are doubtful; see the notes after them.", "structure": {"cell": {"a": 6.383, "b": 6.344, "c": 6.442, "beta": 113.64}, "sites": [["Ir", "4e", 0.2153, 0.008, 0.204], ["Sb", "4e", 0.3459, 0.6276, 0.1301], ["As", "4e", 0.1524, 0.136, 0.8226]], "relaxed_in": "r²SCAN", "starting_structure": "a calculated one from the Alexandria database"}, "values": {"host_band_gap_eV": 1.09, "stable_charges": [1, -1], "further_charges_may_be_stable": true, "transition_levels": [{"charges": "+1/-1", "above_valence_band_eV": 0.65, "below_conduction_band_eV": 0.44}]}, "ground_state": {"method": "r²SCAN", "program": "our DFT code", "energy_above_hull_meV_per_atom": 0, "magnetic_order": "none"}, "notes_on_the_results": {"notes": ["VASP then ran DD-RSH-CAM on three of the defect's structures and on the perfect cell, with the atoms held. Those are the states that were stable in r²SCAN or might become so, and the hybrid hasn't tested any other charge. The valence-band top is the perfect cell's highest level, moved by r²SCAN's step from its k-point to the true top, and the gap of 1.1 eV is DD-RSH-CAM's by our DFT code. These values leave out spin–orbit coupling, which narrows the ground state's gap by 0.05 eV. DD-RSH-CAM's share of exact exchange falls from 100% at short range to 5% at long range, which is the inverse of the crystal's electronic permittivity, and is half way between at 0.4 Å. Where a band edge is made of d levels whose shell isn't full, DD-RSH-CAM's gap can be far too wide: by 1 to 3 eV in the monoxides from MnO to NiO (Liu et al., 2020, J. Phys.: Condens. Matter 32, 015502). In our tests it is 0.7 eV too wide in TiO₂, whose shell is empty, and in LiCoO₂, whose cobalt has no moment, it is 6.5 eV where HSE06 gives 4.2. Our DFT code then ran each of VASP's DD-RSH-CAM supercells again, with its own PAW files, starting from VASP's spins, and sought no other spin. The hybrid's energies and forces, the potentials for its size corrections and the perfect cell's levels are all our DFT code's. VASP's runs give only the shapes and heights of the defect's orbitals, which decide whether a state counts, and the atoms' shares of the spin.", "As the Fermi level rises through the gap, the defect's charge goes from +1 to −1. (+1/−1) lies 0.65 eV above the valence-band top and 0.44 eV below the conduction-band bottom. It takes more than one electron at once, but there the charge 0 lies 0.06 eV higher, so near that a negative U isn't shown.", "Counting from the valence-band top, the study from r²SCAN's energies, in HSE06's gap of 1.3 eV, has (+1/−1) at 0.88 eV. That puts (+1/−1) 0.39 eV below HSE06's conduction-band bottom. Not all of that study's levels are settled.", "At a charge of +1, it has 3 Ir at 2.56 Å and 1 Sb at 2.79 Å, where As had 3 Ir at 2.46 Å and 1 Sb at 2.66 Å. At a charge of −1, it has 3 Ir at 2.60 Å and 1 Sb at 2.80 Å, where As had 3 Ir at 2.46 Å and 1 Sb at 2.66 Å.", "The remaining notes are on the crystal's structure and ground state.", "Without spin–orbit coupling, a narrow gap in r²SCAN of a compound of Sb, Te, Hg or Tl can be too wide as well as too narrow."]}, "run_times": {"this_property": ["Our DFT code, r²SCAN DFPT permittivity and Born charges with their ground state (12 atoms, 96 k-points, 490-point k-mesh for the density and further k-points of its own for the field's response): 5.7 min on 16 vCPUs (Intel Xeon).", "Our DFT code, RPA@r²SCAN dielectric matrix at one q-point with its ground state (12 atoms, 4 k-points, 997 empty bands, 150 eV screening cutoff): 36 s on 16 vCPUs (Intel Xeon).", "Our DFT code, DD-RSH-CAM single point (12 atoms, 72 k-points): 2.5 min on 16 vCPUs (Intel Xeon).", "Our DFT code, DD-RSH-CAM's screened stand-in single point with band energies (12 atoms, 72 k-points, bands at 5 k-points): 4.0 min on 16 vCPUs (Intel Xeon).", "Our DFT code, r²SCAN single point (12 atoms, 40 k-points): 13 s on 4 vCPUs (AMD EPYC).", "Our DFT code, HSE06 single point with band energies (12 atoms, 72 k-points, bands at 5 k-points): 4.0 min on 16 vCPUs (AMD EPYC).", "Our DFT code, r²SCAN single point with band energies (12 atoms, 80 k-points, bands at 4 k-points): 13 s on 4 vCPUs (AMD EPYC).", "Our DFT code, r²SCAN DFPT Γ-point phonons, permittivity and Born charges with their ground state (12 atoms, 96 k-points, 490-point k-mesh for the density and further k-points of its own for the field's response): 3.8 min on 16 vCPUs (AMD EPYC).", "pydefect, finite-size charge corrections, 14 runs: 2 to 4 s each on 4 vCPUs, summing to 32 s.", "Our DFT code, DD-RSH-CAM single point of a supercell, 4 runs (48 atoms, 1 k-point): from 3.0 min to 8.9 min (spin-polarised) on 4 vCPUs (Intel Xeon), summing to 19 min.", "Its runs, timed or not, include those on the perfect crystal, and the semilocal search for the defect's structures."]}}